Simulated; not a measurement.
{"kind": "a ferroelectric domain wall's energy and its barrier to moving", "material": "PbTiO₃", "phase": "the tetragonal perovskite (P4mm), whose non-polar parent is cubic", "condition": "a bulk crystal strained across its polar axis, by −2% in both directions, with c relaxed, as in a film", "wall": "180° wall on (100)", "method": "Plane-wave PAW DFT at 0 K, with no applied field and no zero-point energy, in our DFT code, whose builds are named with the runs below. The main method is r²SCAN+rVV10, on whose forces the structures were relaxed. The periodic cell has 45 sites and two walls, and is 34 Å long. Its first two vectors are the single domain's, and its third was free, under that domain's own stress, so that the energies are enthalpies. The two domains were joined at a plane and relaxed, from 2 starts. The learned potential PET-MAD then relaxed 15 shaken or shifted copies of one wall, and DFT tried 1 of the other forms that it found. The step is a climbing elastic band of 5 images, on which one wall moves by 3.80 Å to its next like place, everywhere at once. PET-MAD relaxed 6 starting paths, and DFT 1 of them, with steps that the potential proposed. All that was done again in r²SCAN and PBEsol, each from its own relaxed crystal. The values in LDA and HSE06 are single points on the main method's structures, which tend to agree better than separate relaxations would. In one test such points' barriers in the LDA and HSE06 changed by 15 mJ/m² with the cell's length, or about a fifth of a typical 180° wall's. Our DFT code's energies are on a 6×6×1 k-mesh through Γ, where the relaxations had it shifted, at a cutoff of 540 eV (510 in HSE06). Its search for lower electronic states was on for each of those points, which were closed shells, without spin. A real wall moves far more easily, by small nuclei and with the help of heat.", "numerical_checks": "In a few early wurtzites and PbTiO₃, VASP's wall energies and barriers on the same structures lay within 3% of these. In 19 walls a search three times as wide changed no energy by over 0.1%, and lowered no barrier by over 3.4 mJ/m² (7%). In short cells of 17 wurtzites and PbTiO₃ the RPA's wall energies lay 3 to 14% over r²SCAN's, and its barriers within 9%. In AgI, CuI and CuBr its energies were 25 to 290% higher, and its barriers up to 41%. In nine fluorites its energies lay within 3%, but for the Pbca wall's, which were about 10 mJ/m² (35 to 71%) lower, and its barriers were up to 54% higher. In longer cells GaN's values moved by under 1%, and the energy and barrier of PbTiO₃'s 90° wall by 1.5 and 11%.", "series": ["The 180° wall on (100), in bulk PbTiO₃ that is strained across its polar axis, changing the biaxial strain"], "lab_check": "No measured barrier or binding energy was found, nor any directly measured wall energy, so those are unchecked. The check on walls' widths was missed. In the main method PbTiO₃'s 90° wall has a width 2ξ of 3.5 Å, against 10 to 15 Å imaged at room temperature (65 to 77% less), and its energy of 70 mJ/m² is 40% above an estimate from those images (both as quoted in arXiv:cond-mat/0109257). Its 180° wall on SrTiO₃'s lattice goes from −90% to +90% in 1.4 cells, against 2 to 3 (arXiv:2209.01912). BaTiO₃'s 90° wall couldn't be compared, since its unstrained tetragonal phase is unstable at 0 K. PbTiO₃'s c/a is 1.086 in the main method and 1.167 in plain r²SCAN, against 1.064 at room temperature (2 and 10% more; doi:10.1107/S2052520616005114). Fe paired with an oxygen vacancy pins walls more than Nb does, as the hardening of PZT suggests (PMC5458888).", "wall_energy_mJ_per_m2": {"r²SCAN+rVV10": 327.2, "r²SCAN": 364.0, "PBEsol": 318.3, "LDA": 313.7, "HSE06": 336.2}, "barrier_to_one_step_mJ_per_m2": {"r²SCAN+rVV10": 396.3, "r²SCAN": 704.9, "PBEsol": 505.1, "LDA": 429.9, "HSE06": 461.7}, "agreement": "The methods agree on the sign of the wall's energy, and span 14% of the largest value. The methods agree on the sign of the barrier, and span 44% of the largest value.", "frame": "The wall lies in the xy plane, with the domain A above it and B below, and a step moves it upwards, so that B grows. From the non-polar parent, A's cations are shifted against its anions towards +x, and B's towards −x, and at a 90° wall both towards +z as well. A row is a line of atoms along x.", "in_r²SCAN+rVV10": {"single_domain": {"lattice_Å": {"a": 3.797, "c": 4.471}, "tensile_stress_GPa": {"a": -2.6, "c": 0.0}, "change_of_polarisation_as_the_wall_passes_by_Berry_phases_µC_per_cm2": 228.9}, "expansion_across_the_wall_pm": 4, "offset_of_A's_Ti_lattice_from_B's_along_x_and_y_pm": [44, 0], "width_2ξ_of_a_tanh_profile_Å": 2.3, "largest_polar_shift_along_y_in_the_wall_Å": 0.0, "rows_across_the_wall": {"columns": "element, height above the wall (Å), shift along x (Å) from the middle of its 12 or 6 oxygens", "rows": ["Pb -8.4 -0.652", "Ti -6.5 -0.473", "Pb -4.6 -0.666", "Ti -2.7 -0.452", "Pb -0.8 -0.369", "Ti 1.1 0.362", "Pb 3.0 0.639", "Ti 4.9 0.471", "Pb 6.8 0.652"]}, "bonds_and_charges": {"about": "An ion's neighbours are the counter-ions within 1.27 times the mean of its three shortest bonds.", "in_a_domain": {"Ti": {"ions_by_number_of_neighbours": {"5": 1}, "shortest_mean_longest_bond_Å": [1.751, 1.914, 1.955], "least_and_most_Bader_charge": [2.28, 2.28]}, "O": {"least_and_most_Bader_charge": [-1.27, -1.18]}, "Pb": {"ions_by_number_of_neighbours": {"8": 1}, "shortest_mean_longest_bond_Å": [2.476, 2.622, 2.768], "least_and_most_Bader_charge": [1.43, 1.43]}}, "within_2.9_Å_of_the_wall": {"Ti": {"ions_by_number_of_neighbours": {"5": 2}, "shortest_mean_longest_bond_Å": [1.769, 1.912, 1.976], "least_and_most_Bader_charge": [2.29, 2.29]}, "O": {"least_and_most_Bader_charge": [-1.27, -1.19]}, "Pb": {"ions_by_number_of_neighbours": {"9": 1}, "shortest_mean_longest_bond_Å": [2.528, 2.724, 3.046], "least_and_most_Bader_charge": [1.43, 1.43]}}, "the_same_at_the_top_of_the_step": {"Pb": {"ions_by_number_of_neighbours": {"9": 1, "10": 1}, "shortest_mean_longest_bond_Å": [2.551, 2.745, 3.283], "least_and_most_Bader_charge": [1.43, 1.43]}, "O": {"least_and_most_Bader_charge": [-1.3, -1.23]}, "Ti": {"ions_by_number_of_neighbours": {"6": 1}, "shortest_mean_longest_bond_Å": [1.878, 2.014, 2.237], "least_and_most_Bader_charge": [2.33, 2.33]}}}, "step": {"wall's_area_in_the_cell_Å2": 17.0, "images'_energies_meV": [0, 126, 419, 28, 6, 28, 0], "share_of_the_step's_dipole_by_formal_charges": [0.0, 0.12, 0.31, 0.58, 0.7, 0.84, 1.0], "furthest_move": "Pb, by 0.71 Å", "field_that_would_tilt_every_image_below_the_start_to_first_order_MV_per_cm": 14.0}}, "in_r²SCAN": {"lattice_Å": {"a": 3.765, "c": 4.714}, "tensile_stress_GPa": {"a": -3.2, "c": 0.0}, "change_of_polarisation_as_the_wall_passes_by_Berry_phases_µC_per_cm2": 254.0, "width_2ξ_Å": 2.1}, "in_PBEsol": {"lattice_Å": {"a": 3.78, "c": 4.571}, "tensile_stress_GPa": {"a": -2.0, "c": 0.0}, "change_of_polarisation_as_the_wall_passes_by_Berry_phases_µC_per_cm2": 240.1, "width_2ξ_Å": 2.1}, "band_edges": {"about": "On the k-mesh, with the potentials lined up in the middles of the domains.", "r²SCAN+rVV10": {"gap_of_a_single_domain_eV": 2.079, "gap_of_the_cell_with_walls_eV": 2.05, "shifts_of_its_valence_and_conduction_edges_eV": [-0.01, -0.04]}, "HSE06": {"gap_of_a_single_domain_eV": 2.976, "gap_of_the_cell_with_walls_eV": 2.925, "shifts_of_its_valence_and_conduction_edges_eV": [-0.01, -0.06]}}, "structure_in_r²SCAN+rVV10": {"about": "The atoms within 5.5 Å of the plane where the domains were joined, in Å.", "cell": [[4.471, 0.0, 0.0], [0.0, 3.797, 0.0], [0.0, 0.0, 34.26]], "atoms": ["Pb -0.448 0.020 -3.822", "O 2.450 1.918 -3.815", "Ti 1.988 1.918 -1.894", "O 0.220 1.918 -1.866", "O 2.450 0.019 -1.921", "Pb -0.332 0.019 -0.041", "O 2.380 1.918 -0.029", "Ti 2.409 1.918 1.937", "O -0.284 1.918 1.961", "O 2.020 0.019 1.894", "Pb 0.367 0.019 3.808", "O 1.957 1.918 3.827"]}, "run_times": ["r²SCAN+rVV10 relaxation of the unit cell in our DFT code, with starts or steps proposed by the learned potential PET-MAD, and its Berry phases, 2 runs (5 atoms): 31 to 45 s each on 8 vCPUs (AMD EPYC).", "r²SCAN+rVV10 relaxations and elastic bands of a clean wall in our DFT code, with starts or steps proposed by the learned potential PET-MAD (45 atoms): 1,251 s on 8 vCPUs (AMD EPYC).", "r²SCAN+rVV10 single points in our DFT code, with a search for lower electronic states (45 atoms): 126 s on 16 vCPUs (AMD EPYC).", "LDA single points in our DFT code, with a search for lower electronic states (45 atoms): 58 s on 16 vCPUs (AMD EPYC).", "HSE06 single points in our DFT code, with a search for lower electronic states (45 atoms): 45 s on one H200.", "r²SCAN relaxation of the unit cell in our DFT code, with starts or steps proposed by the learned potential PET-MAD, and its Berry phases, 2 runs (5 atoms): 40 to 49 s each on 8 vCPUs (AMD EPYC).", "r²SCAN relaxations and elastic bands of a clean wall in our DFT code, with starts or steps proposed by the learned potential PET-MAD (45 atoms): 2,304 s on 16 vCPUs (AMD EPYC).", "r²SCAN single points in our DFT code, with a search for lower electronic states (45 atoms): 117 s on 16 vCPUs (AMD EPYC).", "PBEsol relaxation of the unit cell in our DFT code, with starts or steps proposed by the learned potential PET-MAD, and its Berry phases, 2 runs (5 atoms): 31 to 38 s each on 8 vCPUs (AMD EPYC).", "PBEsol relaxations and elastic bands of a clean wall in our DFT code, with starts or steps proposed by the learned potential PET-MAD (45 atoms): 1,353 s on 8 vCPUs (AMD EPYC).", "PBEsol single points in our DFT code, with a search for lower electronic states (45 atoms): 38 s on 16 vCPUs (AMD EPYC)."]}